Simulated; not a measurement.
{"formula": "CsRbNaBi", "space_group": "P-3m1", "property": "Bader charges", "method": {"name": "r²SCAN+rVV10, with Bader's analysis of the density", "program": "our DFT code", "known_error": "In our tests on over 100 crystals, our DFT code's and VASP's mean charges of an element differed by 0.01 e in the median, and by about 0.3 e at most, in perchlorates, where our DFT code's match a calculation with all the electrons."}, "notes": ["A Bader charge is not an oxidation state: in a salt it's usually smaller, and in an alloy it also counts how the atoms share the space.", "Our own script averages the atoms' charges, and gives any maximum of the density on a bond between two like atoms of a non-metal or metalloid to those atoms.", "The values leave out spin–orbit coupling.", "The remaining notes are on the crystal's structure and ground state.", "Without spin–orbit coupling, the gap in r²SCAN+rVV10 of a compound of Pb, Bi or Po can be far wider than the real one, as it is in PbTe and Bi₂Te₃.", "With spin–orbit coupling a gap in r²SCAN+rVV10 is usually too narrow, so it needn't be nearer the real one than the gap without."], "structure": {"cell": {"a": 5.822, "c": 12.124}, "sites": [["Cs", "2d", "1/3", "2/3", 0.0882], ["Rb", "2d", "1/3", "2/3", 0.4167], ["Na", "2c", 0, 0, 0.2646], ["Bi", "2d", "1/3", "2/3", 0.7404]], "relaxed_in": "r²SCAN+rVV10", "starting_structure": "a calculated one from the Open Quantum Materials Database"}, "values": {"mean_charges_e": {"Cs": 0.61, "Rb": 0.67, "Na": 0.74, "Bi": -2.02}, "mean_basin_volumes_Å3": {"Cs": 44.3, "Rb": 34.6, "Na": 15.1, "Bi": 81.0}}, "ground_state": {"method": "r²SCAN+rVV10", "program": "our DFT code", "energy_above_hull_meV_per_atom": 3, "magnetic_order": "none"}, "run_times": {"this_property": ["Our DFT code, r²SCAN+rVV10 single point with Bader charges (8 atoms, 144 k-points): 25 s on 4 vCPUs (Intel Xeon)."]}}